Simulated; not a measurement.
{"formula": "Hf4RhIr2", "space_group": "R-3m", "property": "electric field gradients and quadrupole couplings", "method": {"name": "r²SCAN", "program": "dft", "known_error": "These runs use's own PAW data, which differ from the ground state's."}, "notes": ["The gradients are for atoms at rest. Vzz is the tensor's principal value of largest size. A coupling is the size of eQVzz/h, for the isotope's tabulated quadrupole moment Q (Stone, IAEA, INDC(NDS)-0833, 2021). A site's number counts its element's sites in the structure's order.", "Spin–orbit coupling is left out, which can move the gradients at and beside Hf and Ir. In our tests it moved some heavy elements' by next to nothing, and Bi's in Bi₂Se₃ by over half."], "caution": "Some of these results are doubtful; see the notes after them.", "values": {"sites": {"Hf1": {"Vzz_1e21_V_per_m2": -19.2, "asymmetry": 0.0, "isotope": "177Hf", "quadrupole_coupling_size_MHz": 1562, "highest_NQR_line_MHz": 335}, "Hf2": {"Vzz_1e21_V_per_m2": 19.8, "asymmetry": 0.0, "isotope": "177Hf", "quadrupole_coupling_size_MHz": 1611, "highest_NQR_line_MHz": 345}, "Rh": {"Vzz_1e21_V_per_m2": -0.16, "asymmetry": 0.0}, "Ir": {"Vzz_1e21_V_per_m2": 3.32, "asymmetry": 0.0, "Vzz_axis": "along c (towards a neighbouring Hf)", "isotope": "191Ir", "quadrupole_coupling_size_MHz": 65.4, "highest_NQR_line_MHz": 32.7}}}, "structure": {"cell": {"a": 4.563, "c": 22.259}, "sites": [["Hf", "6c", 0, 0, 0.1276], ["Hf", "6c", 0, 0, 0.378], ["Rh", "3a", 0, 0, 0], ["Ir", "6c", 0, 0, 0.2507]], "relaxed_in": "r²SCAN", "starting_structure": "a calculated one from the Alexandria database"}, "ground_state": {"method": "r²SCAN", "program": "dft", "energy_above_hull_meV_per_atom": 52, "magnetic_order": "none"}, "notes_on_the_results": {"notes": ["By Löwdin's projections in the DFT code, Ir's d orbitals hold 7.93 electrons, and dxy + dx²−y² − (dxz + dyz)/2 − dz² is +0.01, with z along the axis of Vzz. These counts move charge from anions to cations, so they compare only between sites with like neighbours, and to about 0.03 electron. A positive imbalance makes Vzz more positive, but uneven p orbitals, which aren't counted, often outweigh it.", "The gradient at Ir is less sure than the known error says.", "At Hf1, Hf2 and Rh, a coarser mesh of k-points may change the gradient by up to a quarter, or by 0.04 × 10²¹ V/m² where it is small."]}, "run_times": {"this_property": ["r²SCAN single point with electric field gradients (7 atoms, 2,916 k-points): 3.0 min on 4 vCPUs (Intel Xeon).", "r²SCAN single point with electric field gradients on a coarser k-mesh as a check (7 atoms, 1,372 k-points): 38 s on 4 vCPUs (Intel Xeon).", "r²SCAN single point (7 atoms, 864 k-points): 33 s on 4 vCPUs (AMD EPYC).", "Together these used 17 vCPU-minutes."]}}